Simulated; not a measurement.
{"formula": "Ca2Rh4AuSb3", "space_group": "P-4m2", "property": "optical response and colour of a metal", "method": {"name": "r²SCAN", "program": "dft", "known_error": "In our tests on 21 metals, its reflectance near 633 nm missed the measured one by 4 percentage points in the median, but by 19 to 28 in copper, TiN and AuAl₂, and in an earlier test by 38 in VN."}, "notes": ["The spectrum is that of independent particles, without local fields or spin–orbit coupling. The free electrons' damping isn't calculated, but taken as 0.1 eV. The transitions between bands are smeared by 0.1 eV, and their lifetimes, which would smooth peaks and dips, are left out.", "A reflectance is a flat surface's at normal incidence, and the colour is that of its mirror reflection in daylight. They and ε are means over polarisations. The film is free-standing and has that mean ε, and the sunlight is AM1.5G. The sphere is far smaller than the wavelength, and a value for a range is a mean over photon energy.", "The lowest plasmon is taken as the first energy at which ε₁ rises through zero with an ε₂ under 2, or under 5 if that zero is sharp. The strongest peak of energy loss can lie far higher. Over 8 eV ε₁ often grazes zero, so the plasmon can be many eV wide, and another zero could have counted. Its energy hasn't been tested against measurement."], "structure": {"cell": {"a": 4.327, "c": 11.038}, "sites": [["Ca", "2g", 0, 0.5, 0.2621], ["Rh", "1a", 0, 0, 0], ["Rh", "1b", 0.5, 0.5, 0], ["Rh", "2g", 0, 0.5, 0.6399], ["Au", "1c", 0.5, 0.5, 0.5], ["Sb", "1d", 0, 0, 0.5], ["Sb", "2g", 0, 0.5, 0.8674]], "relaxed_in": "r²SCAN", "starting_structure": "a calculated one from the Alexandria database"}, "values": {"unscreened_plasma_energy_of_free_electrons_eV": 3.68, "least_unscreened_plasma_energy_over_polarisations_eV": 3.35, "polarisation_of_plasmon_and_onset": "across c", "lowest_plasmon_eV": 13.77, "interband_onset_eV": null, "reflectance_percent": {"450 nm": 49, "550 nm": 50, "633 nm": 52, "650 nm": 53}, "permittivity_at_633_nm": {"ε1": -3.1, "ε2": 13}, "interband_ε2": {"0.5 eV": 67, "0.75 eV": 35, "1 eV": 32, "1.25 eV": 26, "1.5 eV": 23, "2 eV": 13, "3 eV": 9.2, "5 eV": 6.2}, "plasmonic_quality_−ε1/ε2_at_633_nm": 0.23, "colour_CIELAB": {"L*": 76, "a*": 0, "b*": 2, "C*": 2}, "sunlight_absorbed_by_an_opaque_piece_percent": 42, "daylight_through_a_10_nm_film_percent": 33, "width_of_hyperbolic_range_eV": 0.0, "absorption_of_a_small_sphere_in_water_um2_per_um3": {"400 to 700 nm": 22, "700 to 1350 nm": 6.4}, "mean_interband_ε2_from_800_to_2500_nm": 34}, "ground_state": {"method": "r²SCAN", "program": "dft", "energy_above_hull_meV_per_atom": 76, "magnetic_order": "none"}, "notes_on_the_results": {"notes": ["The free electrons' plasma energy is 3.68 eV (3.8 across c and 3.4 along c). The plasmon is given for light polarised across c, where the crystal conducts best. That polarisation's ε₁ first rises through zero at 1.94 eV, but with an ε₂ of 13 that is too damped to count as a plasmon. The lowest zero that is sharp, or has little loss, is the plasmon at 13.77 eV.", "For light polarised across c, the ε₂ of the transitions between bands is already over 1 at 0.3 eV, the lowest energy that is looked at, so no onset is given. A clear window, in which it stays under 1 just above the plasmon, is looked for only where the plasmon lies under 5 eV.", "At 633 nm, by axis, ε is 0.18 + 13i across c and −9.6 + 14i along c. Depending on the polarisation, it reflects 46% across c and 65% along c, a contrast of 19 points.", "The absorption of a small sphere of it in water has no strong, clear peak between 0.5 and 5 eV, but rises to 51 μm² per μm³ by 5 eV. The sphere's plasmon needs ε₁ near −3.5 and a small ε₂.", "From 5.25 eV to 6.02 eV, ε₁ is negative for one polarisation and positive for another, and that is the widest of several such stretches. But to count as hyperbolic it has to be larger in size than ε₂ in both, and no such range is 0.05 eV wide. Within that stretch it comes nearest at 5.79 eV, where ε is 1.3 + 6.9i across c and −0.95 + 5.4i along c."]}, "run_times": {"this_property": ["r²SCAN single point with independent-particle optics (10 atoms, 294 k-points, 147-point k-mesh for the optics, 169 bands, k·p interpolation between the k-points): 2.2 min on 4 vCPUs (Intel Xeon)."]}}